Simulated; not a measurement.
{"formula": "CaNi2P2", "space_group": "I4/mmm", "property": "barrier to an atom's migration", "of": {"atom": "Ca", "mechanism": "interstitial", "path": "the easiest"}, "method": {"name": "r²SCAN in a supercell, on paths from nudged elastic bands in the learned potential PET-MAD", "program": "The DFT code, with UPET 0.3.1 and ASE 3.30 for the paths", "known_error": ""}, "notes": ["The barrier is the least energy, above the lowest form of one isolated interstitial, at which the hops that were found join into an endless path. The energy to make the interstitial, its binding to other defects, and zero-point motion are left out.", "The supercell has 45 atoms and repeats every 9.3 Å, with the crystal's lattice held. The interstitial is neutral, since the crystal is a metal.", "The potential's own figures and the hops' lengths come from structures that the learned potential PET-MAD relaxed and DFT didn't. The potential was trained on r²SCAN.", "Within one search, any second potential only recalculates the energies, with no atom moved, and its figures aren't given here.", "The search follows a limited number of forms and hops, and can miss a lower path.", "Fixed settings of the search for hops, unless a run says otherwise: BFGS relaxes the defect's forms to 0.015 eV/Å or for 150 steps, whichever comes first. Each hop is first relaxed halfway along, in up to 5 of the roomiest ways past the atoms in between. Only hops that may bear on a barrier, and a few more, get a band, by one of those ways. Another way gets one only if its middle lies below that band's top, so a lower way can be missed. A band starts with 5 to 9 images between its ends, and has springs of 1 eV/Å² and the improved tangent. FIRE moves it to 0.3 eV/Å or for 25 steps, and then, with its top image climbing and looser limits for the others, to 0.04 eV/Å or for 80 steps. A band that passes a resting place is split there. A top image that hasn't settled is then moved on its own, by BFGS. A hop is given up if its ends relax to other places, if over 0.12 eV/Å is left on its top image, or if an atom jumps over 2.2 Å between images. In a larger cell BFGS relaxes each form and saddle to 0.01 eV/Å or for 110 steps, with a saddle kept from moving along its unstable mode, or along its band if none is found. It counts as lost there if its fastest atom's distance to one of its 4 nearest neighbours changes by over 0.3 Å. Any band still running 120 minutes into the search is stopped, and so is any relaxation at 180 minutes.", "Fixed settings of the denser bands in PET-MAD: up to 12 hops that still have no saddle, and may decide the easiest path or the barrier that was asked for, get such bands from two starts, and keep the lower. Those have 7 to 35 images between their ends, whatever number the run has set, and springs of 5 eV/Å². FIRE moves them whole for up to 250 steps, and only then do their top images climb, by BFGS. They are given up 220 minutes into the search, and in this potential the search's other two limits on time are 180 minutes longer than usual.", "Fixed settings of DFT's correction of a hop: it takes up to 10 quasi-Newton steps, which start from the potential's force constants and move no atom over 0.2 Å. They end once the next is predicted to change the energy by under 0.02 eV, or 0.06 after the last that is allowed, and that change is added. A saddle whose first forces reach 0.15 eV/Å (rms) is also tested by a step off it, if any step is left."], "caution": "Some of these results are doubtful; see the notes after them.", "structure": {"cell": {"a": 3.891, "c": 9.31}, "sites": [["Ca", "2a", 0, 0, 0], ["Ni", "4d", 0, 0.5, 0.25], ["P", "4e", 0, 0, 0.3751]], "relaxed_in": "r²SCAN", "starting_structure": "a calculated one from the Materials Project"}, "values": {"barrier_eV": 0.17, "path_crosses_the_crystal": "in the ab plane", "hops_calculated_in_DFT": [{"between": "form A and form B", "atoms_move_by_Å": [1.18, 1.17], "saddle_above_the_lowest_form_eV": 0.17}], "energy_above_the_lowest_form_eV": {"form C": 0.0, "form A": 0.04, "form B": 0.17}, "neighbours_of_the_atom_that_moves_farthest": {"at_the_limiting_saddle": "4 P at 2.71 to 2.85 Å, 6 Ni at 2.84 to 3.03 Å and 1 Ca at 2.52 Å", "nearest_other_atom_there": "P at 3.19 Å", "nearest_P_there_had_they_not_moved": "2.60 to 2.85 Å"}, "by_the_learned_potential_alone": {"barrier_without_size_correction_eV": null, "energies_along_the_limiting_hop_without_size_correction_eV": [0.02, 0.03, 0.06, 0.09, 0.1, 0.1, 0.1], "limiting_hop_bows_by_Å": 0.2}}, "ground_state": {"method": "r²SCAN", "program": "dft", "energy_above_hull_meV_per_atom": 0, "magnetic_order": "none"}, "notes_on_the_results": {"notes": ["As the potential relaxes it in this supercell, without DFT, the interstitial can rest in several forms. Form A is a pair of Ca atoms 2.40 Å apart, in place of one on a site of Ca. Form B, which is 0.06 eV higher, is at (0.17, 0.50, 0.00), with 4 P at 2.44 to 2.78 Å, 2 Ni at 2.61 Å and 2 Ca at 2.53 Å. Form C, which is 0.24 eV higher, is at (0.50, 0.50, 0.26), with 1 P at 2.29 Å, 4 Ni at 2.49 Å and 1 Ca at 2.48 Å. Form D, which is 0.31 eV higher, is at (0.11, 0.50, 0.09), with 1 Ni at 2.34 Å, 3 P at 2.39 to 2.69 Å and 2 Ca at 2.57 Å.", "The potential's figures are counted from its own lowest form, which it puts 0.25 eV below the one that is lowest in r²SCAN.", "The barrier isn't corrected for the strain between the defect and its periodic copies, which is often worth 0.1 eV. The potential's correction, from a cell of 270 atoms (16.2 Å), wasn't applied, since the potential misses r²SCAN's energy for a form or saddle here by over 0.2 eV. With the larger cell's energies, the potential's own barrier would go from 0.10 to 0.25 eV. No elastic band was run there, and its forms and saddles were only relaxed again, so one of them may have turned into another.", "On the potential's interstitial and saddle, r²SCAN found forces of 0.11 eV/Å (rms). Relaxing them in r²SCAN moved atoms by up to 0.14 Å. That took 2 steps for the interstitial and 2 steps for the saddle.", "Of 40 candidate hops, the potential has a finished band for 30. The search dropped 9 of the 40 beforehand, for lying over about 5 eV halfway or for sliding to another resting place. With no correction for the cell's size, it has the limiting hop's top at 0.10 eV. The lowest hops that this calculation left to the potential are one from form B to form D, of 0.88 Å, with its top at 0.32 eV; one from form A to form D, in which 2 atoms move, but not in step, by 1.77 and 1.18 Å, at 0.43 eV; one from form A to form A, in which the interstitial only turns in place, 2 atoms moving by 1.72 and 1.67 Å, at 0.54 eV. Those with no finished band include one from form B to form D, of 2.93 Å, whose roughly relaxed middle lies at 0.49 eV.", "No barrier is given for all three directions, since parts of the hops' paths, joined where the Ca rests on the way, seem to cross the crystal in all three directions at about 0.94 eV in the learned potential's smaller cell, against 1.02 by whole hops, and the search didn't follow that up.", "The potential's own barrier has no value, since the interstitial's forms shift against each other by 0.41 eV between supercells of 45 and 270 atoms. Taken as they stand, its energies give 0.10 eV in this supercell."]}, "run_times": {"this_property": ["The learned potential PET-MAD, relaxations and nudged elastic bands for an interstitial's hops, then single points of the smaller cell in PET-OMat (46 atoms, at least 30 paths, minima and saddles relaxed again with 271 atoms): 85 min on 16 vCPUs (AMD EPYC).", "The learned potential PET-MAD, finite-difference Hessian to precondition DFT's steps, 4 runs (46 atoms): 25 to 30 s each on 4 vCPUs (Intel Xeon), summing to 1.9 min.", "r²SCAN single point, 10 runs (46 atoms, 96 k-points): 37 s to 2.3 min each on 16 vCPUs, summing to 15 min.", "Together these used 27 vCPU-hours."]}}